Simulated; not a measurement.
{"formula": "BaCaHgBi2", "space_group": "Cmc2_1", "property": "band gap", "method": {"name": "HSE06, without phonons or spin–orbit coupling, but for the values that name the coupling", "program": "dft", "known_error": "In our tests on 27 semiconductors to which it gave under 1 eV, HSE06 missed the measured gap by 0.2 eV on average."}, "notes": ["The change that spin–orbit coupling makes to the gap is from HSE06 made self-consistent with it.", "In our tests on 16 gaps under 4 eV, HSE06 with the coupling was 0.2 eV narrower than measured on average, and it can be 1 eV narrower in an ionic crystal."], "caution": "Some of these results are doubtful; see the notes after them.", "values": {"band_gap_eV": 0.12, "gap_type": "direct", "valence_top_at": "Γ", "conduction_bottom_at": "Γ", "least_direct_gap_eV": 0.12, "band_gap_with_spin_orbit_eV": 0.0}, "structure": {"cell": {"a": 4.827, "b": 18.833, "c": 7.511}, "sites": [["Ba", "4a", 0, 0.1985, 0], ["Ca", "4a", 0, 0.0146, 0.3159], ["Hg", "4a", 0, 0.4033, 0.1576], ["Bi", "4a", 0, 0.1657, 0.5161], ["Bi", "4a", 0, 0.4378, 0.5475]], "relaxed_in": "r²SCAN+rVV10", "starting_structure": "a calculated one from the Open Quantum Materials Database"}, "ground_state": {"method": "r²SCAN+rVV10", "program": "dft", "energy_above_hull_meV_per_atom": 0, "band_gap_eV": 0.0, "band_gap_with_spin_orbit_eV": 0.0, "magnetic_order": "none"}, "notes_on_the_results": {"notes": ["With the coupling, any gap is under 0.05 eV.", "The remaining notes are on the crystal's structure and ground state.", "The ground state's bands, in r²SCAN+rVV10, touch or overlap only slightly, and that functional can close a real gap.", "Spin–orbit coupling takes the ground state's density of states at the Fermi level from 0.00 to 0.03 per eV per atom."]}, "run_times": {"this_property": ["HSE06 single point (10 atoms, 48 k-points): 50 s on 16 vCPUs (Intel Xeon).", "HSE06 single point with band energies, 6 runs (10 atoms): from 26 s (48 k-points, bands at 4 k-points) to 71 s (36 k-points, bands at 4 k-points) on 16 vCPUs, summing to 4.8 min.", "HSE06+SOC single point (10 atoms, 36 k-points): 4.2 min on 16 vCPUs (Intel Xeon).", "Together these used 2.6 vCPU-hours."]}}